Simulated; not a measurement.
{"step": "Al(CH3CH(CH2)CH3)2* → Al(CH3CH(CH2)CH3)* + CH3CH(CH2)CH3*", "abbreviations": {"CH3CH(CH2)CH3": "isobutyl, C4H9"}, "face": "θ-CuAl₂(001)", "about": "Part of a network of reactions for the thermal atomic layer deposition of CuAl2 on itself. The slab was cut from the crystal at rev-vdW-DF2's lattice (a = 6.044, c = 4.870 Å), and is 7.1 Å thick, with its lowest 55% of atoms held and Al outermost. In rev-vdW-DF2 it had the lowest surface energy of 29 endings of 9 low-index faces that aren't polar, each in its smallest cell, at chemical potentials midway between those of the film's equilibria with its two neighbouring solids. In rev-vdW-DF2's tests of this slab with Cl, CO and an adatom, a finer k-mesh than the energies' moved an energy of adsorption by up to 0.07 eV (5.8%), a wider cell (where the site was the same) by 0.02 eV (1.8%), and more held layers by 0.10 eV (8.0%), where the percentages are of those energies' mean size. The film is taken to be this form of the crystal, though it may grow in another, or be amorphous.", "method": "Plane-wave PAW DFT in our DFT code. rev-vdW-DF2 made the structures and vibrations, from starts that learned potentials proposed, and r²SCAN+rVV10, optB88-vdW and RPBE are single points on those structures. optB88-vdW is close kin to rev-vdW-DF2, so their agreement shows little, and RPBE has no dispersion, so it binds large fragments too weakly. A star marks what is adsorbed. Each fragment is alone in its cell on a clean face, where a film that grows is crowded and rough. Energies are electronic, with no zero-point energy unless they say so. The slab is Al64Cu24, with its lowest 48 atoms held, in a cell of 1.46 nm² by 25 Å, with a dipole correction. Its k-mesh is 3×3 for structures and 3×3 for energies, which are extrapolated from a Gaussian smearing of 0.2 eV. Each energy had a search for lower electronic states. rev-vdW-DF2's also tested for a magnet, and the other methods have spin only where it found one. Wavenumbers are with the slab held still, so by the reduced mass the stretch of a bond to one of its atoms is too low, by up to about half where that atom is much the lighter. Reactants and products are each at their lowest found, and apart, from runs that aren't among those timed here. Atoms count as bonded within 1.22 times the sum of their covalent radii plus 0.1 Å, and hollows of different stacking aren't told apart.", "search": "The learned potential PET-MAD began 18 scans and 40 guesses with the bonds half made, and refined the lowest, which it also tried at 24 other places. Another learned potential climbed from 32 copies of the lowest tops. DFT tried 4 of the lowest paths, and a lower one may exist. Moves between sites and conformers are taken to be faster than the step. One calculator jumped between all these structures, which is the likely cause of any warning on its trajectory's energy.", "known_errors": ["Against 15 barriers of small molecules on Ru, Rh, Ir and NiAl, derived from measurements (three are those of functionals that match molecular beams, one of them RPBE), the mean absolute error was 0.41 eV (46% of the mean size) in rev-vdW-DF2, 0.50 (55%) in r²SCAN+rVV10, 0.35 (39%) in optB88-vdW and 0.16 (18%) in RPBE. On average rev-vdW-DF2 put the 7 from the gas 0.56 eV (77%) too low, the 5 splittings on the surface 0.29 eV (31%) too low and the 3 recombinations 0.28 eV (22%) too high. In rev-vdW-DF2, 29 differences between them of over 0.2 eV (0.87 on average) were 58% off, and 86% had the right sign. So rev-vdW-DF2 missed our pass mark (0.2 eV and 25%, with differences under 50% off and 85% right in sign). RPBE met it. Trends between faces are barely tested. No measured case had a halogen, a precursor or a large ligand, or was on Mo or a silicide.", "In all 26 whole reactions that were checked against tabulated enthalpies (of metal halides, carbonyls and RuO₄), all four methods put the way from the gaseous precursor to the film too far uphill, by a mean 1.6 to 1.9 eV a molecule (47% to 57% of the mean size). Their spread doesn't show this error, and how it's shared among the steps is unknown.", "A random 162 steps were searched again on PET-MAD alone, about three times as hard and from another seed. In rev-vdW-DF2 its top was over 0.1 eV lower (about 14% of a typical barrier) in 24, and that much higher in 11. Only 10 of the lower ones were converged saddles that lead to the products, and those were at most 0.5 eV lower.", "As a test of the program alone, VASP made r²SCAN+rVV10 single points on the same structures for 1099 steps of smaller fragments without spin. Its barriers differed from our DFT code's by a mean 0.004 eV (0.6% of their mean size), and by at most 0.03."], "outcome": "The top is a saddle that was converged on DFT's forces, with a negative curvature along its mode. DFT relaxations from its two sides gave the structures before and after it. Those could stop at 0.05 eV/Å, so either may be a shelf and no true minimum.", "top_above_the_reactants_eV": {"rev-vdW-DF2": 0.18, "r²SCAN+rVV10": 0.08, "optB88-vdW": 0.28, "RPBE": 0.18, "range": "0.20 eV, 111% of their mean size (0.20 eV without RPBE)"}, "reaction_energy_eV": {"rev-vdW-DF2": -0.12, "r²SCAN+rVV10": -0.23, "optB88-vdW": -0.02, "RPBE": -0.29, "range": "0.27 eV, 164% of their mean size (0.21 eV without RPBE)", "signs": "too near zero to tell"}, "rates": {"about": "By transition-state theory, at kT/h over the highest in free energy of the top and the two sides, with no tunnelling, diffusion or count of equivalent paths. Where two fragments meet, a constant is per site, and is to be multiplied by both coverages. The adsorbate's atoms vibrate harmonically on a rigid slab, with imaginary modes and those under 50 cm⁻¹ raised to that, which understates the entropy of what is loosely bound.", "°C": [200, 300, 400], "forward": {"rev-vdW-DF2_zero_point_change_to_the_top_eV": 0.0, "rev-vdW-DF2_prefactor_over_the_top_at_300_°C_per_s": "1.6e+12", "log10_rate_constant_per_s": {"rev-vdW-DF2": [10.3, 10.7, 10.9], "r²SCAN+rVV10": [11.3, 11.5, 11.6], "optB88-vdW": [9.3, 9.8, 10.2], "RPBE": [10.3, 10.6, 10.9], "range": [2.0, 1.7, 1.4], "range_without_RPBE": [2.0, 1.7, 1.4]}}, "backward": {"rev-vdW-DF2_zero_point_change_to_the_top_eV": -0.01, "rev-vdW-DF2_prefactor_over_the_top_at_300_°C_per_s": "1.8e+12", "log10_rate_constant_per_s": {"rev-vdW-DF2": [9.2, 9.7, 10.1], "r²SCAN+rVV10": [9.0, 9.6, 10.0], "optB88-vdW": [9.2, 9.7, 10.1], "RPBE": [7.3, 8.2, 8.8], "range": [1.9, 1.5, 1.3], "range_without_RPBE": [0.2, 0.1, 0.1]}}}, "in_rev-vdW-DF2": {"apart": {"Al(CH3CH(CH2)CH3)2*": "Al to 2 Al", "Al(CH3CH(CH2)CH3)*": "Al to 4 Al and 1 Cu", "CH3CH(CH2)CH3*": "C to 1 Al"}, "along_the_path": {"before": {"eV_against_the_top_on_the_structures_mesh": -0.11, "parting_Al1–C15_Å": 2.17, "bonded": "Al to 4 Al and 1 Cu; C to 1 Al"}, "top": {"eV_against_the_top_on_the_structures_mesh": 0.0, "parting_Al1–C15_Å": 2.84, "bonded": "Al to 4 Al and 1 Cu; C to 1 Al"}, "after": {"eV_against_the_top_on_the_structures_mesh": -0.01, "parting_Al1–C15_Å": 3.19, "bonded": "Al to 4 Al and 1 Cu; C to 1 Al"}}, "at_the_top": {"bonds_to_the_slab_Å": {"Al1–Cu(s)": [2.47], "Al1–Al(s)": [2.73, 2.77, 2.77, 2.78], "C15–Al(s)": [2.08]}, "own_bonds_Å": {"Al1–C2": 2.0, "C2–C5": 1.54, "C5–C7": 1.53, "C5–C11": 1.53, "C15–C18": 1.54, "C18–C20": 1.53, "C18–C24": 1.53}, "bader_charge_e": -0.31, "bader_charges_e": {"Al1": 1.13, "C2": -0.65, "C5": 0.08, "C7": 0.03, "C11": 0.02, "C15": -0.68, "C18": 0.08, "C20": 0.02, "C24": 0.03}, "work_function_eV": {"clean": 4.06, "with_it": 3.95}, "d_band_centre_of_the_bonded_atoms_when_clean_eV": -3.8, "largest_move_of_a_slab_atom_Å": 0.45, "wavenumbers_cm-1": "23i 19 38 46 58 64 81 95 102 127 139 172 183 234 236 239 271 295 344 362 365 391 417 520 583 609 636 797 802 889 892 924 929 936 937 981 993 1034 1040 1131 1135 1145 1150 1177 1179 1278 1291 1294 1301 1342 1343 1357 1361 1369 1385 1423 1429 1432 1435 1443 1445 1447 1451 2784 2835 2888 2909 2914 2916 2924 2924 2933 2954 2973 2976 2988 2988 2993 2994 2995 2996", "structure_Å": "Al1 0.00 0.00 1.53; C2 -0.75 -0.41 3.34; H3 -0.08 -0.04 4.13; H4 -1.67 0.21 3.40; C5 -1.10 -1.89 3.58; H6 -1.53 -2.31 2.65; C7 -2.16 -2.03 4.67; H8 -3.09 -1.50 4.40; H9 -2.42 -3.09 4.84; H10 -1.80 -1.61 5.62; C11 0.15 -2.70 3.92; H12 -0.09 -3.77 4.02; H13 0.92 -2.60 3.15; H14 0.58 -2.36 4.88; C15 2.15 1.62 2.43; H16 2.11 2.73 2.35; H17 1.29 1.38 3.08; C18 3.43 1.19 3.16; H19 4.28 1.24 2.45; C20 3.34 -0.25 3.66; H21 3.10 -0.95 2.84; H22 4.28 -0.58 4.13; H23 2.54 -0.34 4.42; C24 3.76 2.15 4.31; H25 3.90 3.18 3.94; H26 2.95 2.17 5.05; H27 4.69 1.85 4.83; Cu(s) 0.18 0.08 -0.93; Al(s) -2.12 -0.86 -0.06; Al(s) -0.81 2.24 0.10; Al(s) 1.28 -1.98 0.16; Al(s) 2.26 1.15 0.41"}}, "run_times": ["a search for a fragment's poses with the learned potential PET-MAD (115 atoms): 1,127 s on 16 vCPUs (AMD EPYC).", "a search for a step's saddles with the learned potential PET-MAD (115 atoms): 754 s on 16 vCPUs (AMD EPYC).", "rev-vdW-DF2 search for a saddle and its ends in our DFT code, with the learned potential PET-MAD choosing the steps, 2 runs (115 atoms): 509 to 1,103 s each on 16 vCPUs (AMD EPYC).", "rev-vdW-DF2 relaxation of a slab in our DFT code (88 atoms): 45 s on 16 vCPUs (AMD EPYC).", "rev-vdW-DF2 single point on a slab in our DFT code, with a search for lower electronic states, 3 runs (88 to 115 atoms): 29 to 253 s each on 16 vCPUs (AMD EPYC).", "r²SCAN+rVV10 single point on a slab in our DFT code, with a search for lower electronic states, 2 runs (88 to 115 atoms): 112 to 159 s each on 16 vCPUs (AMD EPYC).", "optB88-vdW single point on a slab in our DFT code, with a search for lower electronic states, 2 runs (88 to 115 atoms): 32 to 50 s each on 16 vCPUs (AMD EPYC).", "RPBE single point on a slab in our DFT code, with a search for lower electronic states, 2 runs (88 to 115 atoms): 34 to 40 s each on 16 vCPUs (AMD EPYC, Intel Xeon).", "searches for saddles and their ends with a learned potential, and not DFT (115 atoms): 39 s on one shared H100.", "rev-vdW-DF2 force constants of an adsorbate by finite differences in our DFT code, 5 runs (115 atoms): 669 to 1,790 s each on 16 vCPUs (AMD EPYC, Intel Xeon)."]}